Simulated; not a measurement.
{"formula": "LaNi5In", "space_group": "P6_3/mmc", "property": "electric field gradients and quadrupole couplings", "method": {"name": "r²SCAN", "program": "our DFT code", "known_error": "In our tests on 74 crystals, none a known magnet or with a U, 83 quadrupole couplings lay typically 10% from the measured ones, but small ones can be far off, and in four salts with nearly degenerate d orbitals Fe's Mössbauer splittings were mostly 1.6 to 3 times too large."}, "notes": ["The gradients are for atoms at rest. Vzz is the tensor's principal value of largest size. A coupling is the size of eQVzz/h, for the isotope's tabulated quadrupole moment Q (Stone, IAEA, INDC(NDS)-0833, 2021). A site's number counts its element's sites in the structure's order.", "Spin–orbit coupling is left out, which can move the gradients at and beside In. In our tests it moved some heavy elements' by next to nothing, and Bi's in Bi₂Se₃ by over half.", "The gradient at Ni1, Ni2, Ni3 and Ni4 is less sure than the known error says. In our repeats of gradients over 0.3 × 10²¹ V/m² that passed our other checks, our DFT code's and VASP's sizes differed by over a quarter at 17 of 48 sites of Ni and 12 of 44 of Ir, against 4% of all others.", "The gradients are those of the magnetic state, whose order, uneven filling of the orbitals or slight distortion can give a site a gradient or an asymmetry that the structure's symmetry forbids. Where it makes a site's atoms differ, the largest is given. An NQR line leaves out the hyperfine field of that order, which would split it.", "The remaining notes are on the crystal's structure and ground state.", "r²SCAN can give a metal moments that are too large, or that the real one lacks, and can choose the wrong order."], "caution": "The crystal's structure or ground state is in some doubt; see the notes after the results.", "structure": {"cell": {"a": 4.916, "c": 19.832}, "sites": [["La", "2a", 0, 0, 0], ["La", "2c", "1/3", "2/3", 0.25], ["Ni", "2b", 0, 0, 0.25], ["Ni", "2d", "1/3", "2/3", 0.75], ["Ni", "4f", "1/3", "2/3", 0.5492], ["Ni", "12k", 0.166, 0.332, 0.6485], ["In", "4f", "1/3", "2/3", 0.0852]], "relaxed_in": "r²SCAN", "starting_structure": "a calculated one from the Materials Project"}, "values": {"sites": {"La1": {"Vzz_1e21_V_per_m2": -1.24, "asymmetry": 0.0, "isotope": "139La", "quadrupole_coupling_size_MHz": 6.2, "highest_NQR_line_MHz": 1.33}, "La2": {"Vzz_1e21_V_per_m2": 0.4, "asymmetry": 0.0, "isotope": "139La", "quadrupole_coupling_size_MHz": 1.99, "highest_NQR_line_MHz": 0.426}, "Ni1": {"Vzz_1e21_V_per_m2": -2.38, "asymmetry": 0.0, "isotope": "61Ni", "quadrupole_coupling_size_MHz": 9.31, "highest_NQR_line_MHz": 4.65}, "Ni2": {"Vzz_1e21_V_per_m2": -0.21, "asymmetry": 0.0, "isotope": "61Ni", "quadrupole_coupling_size_MHz": 0.815, "highest_NQR_line_MHz": 0.408}, "Ni3": {"Vzz_1e21_V_per_m2": -0.71, "asymmetry": 0.0, "isotope": "61Ni", "quadrupole_coupling_size_MHz": 2.79, "highest_NQR_line_MHz": 1.39}, "Ni4": {"Vzz_1e21_V_per_m2": -1.93, "asymmetry": 0.01, "isotope": "61Ni", "quadrupole_coupling_size_MHz": 7.55, "highest_NQR_line_MHz": 3.78}, "In": {"Vzz_1e21_V_per_m2": -2.75, "asymmetry": 0.0, "Vzz_axis": "along c (towards a neighbouring Ni)", "isotope": "115In", "quadrupole_coupling_size_MHz": 51.4, "highest_NQR_line_MHz": 8.57}}}, "ground_state": {"method": "r²SCAN", "program": "our DFT code", "energy_above_hull_meV_per_atom": 0, "magnetic_order": "ferromagnetic", "kind_of_order_is_decided_in_this_method": false}, "notes_on_the_results": {"notes": ["By Löwdin's projections, In's p orbital along the axis of Vzz holds 0.82 electrons, and the two across it 0.81 each on average. These counts move charge from anions to cations, so they compare only between sites with like neighbours, and to about 0.03 electron. In our tests an imbalance of under 0.2 electron followed the gradient poorly.", "At La1, La2, Ni1, Ni2, Ni3 and Ni4, a coarser mesh of k-points may change the gradient by up to a quarter, or by 0.04 × 10²¹ V/m² where it is small.", "The remaining notes are on the crystal's structure and ground state.", "The magnetic order is undecided, since the lowest states are too close to rank with confidence."]}, "run_times": {"this_property": ["Our DFT code, r²SCAN single point with electric field gradients, 2 runs (28 atoms, spin-polarised): 2.3 min (243 k-points) and 3.0 min (363 k-points) on 16 vCPUs (Intel Xeon).", "Our DFT code, r²SCAN single point (28 atoms, 400 k-points, spin-polarised): 4.4 min on 16 vCPUs (Intel Xeon).", "Together these used 2.6 vCPU-hours."]}}